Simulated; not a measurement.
{"formula": "SrAl2SiO6", "space_group": "C2/c", "property": "large polarons", "method": {"name": "r²SCAN, by Fröhlich's model and Feynman's solution of it, from the band masses, the Born charges and the vibrations at Γ", "program": "dft", "known_error": "In our tests on six simple semiconductors and halides, the electrons' coupling lay within 20% of the value that follows from measurements in five (listed by Devreese, arXiv:cond-mat/0004497) and was half of it in CuCl (whose measured phonon we took from memory), and holes, edges of d or f bands and compounds of Pb, Bi or Po weren't tested."}, "notes": ["Masses are in electron masses, at the polar phonons' energy from each band edge, and α is the Fröhlich coupling. The model leaves out short-range forces, which can trap a carrier whatever its α.", "Here k is in the reciprocal vectors of the cell that is given.", "The remaining notes are on the crystal's structure and ground state.", "The gap in r²SCAN is typically 20 to 30% too narrow, by our tests."], "caution": "Some of these results are doubtful; see the notes after them.", "structure": {"cell": {"a": 10.751, "b": 9.126, "c": 6.198, "beta": 120.54}, "sites": [["Sr", "4e", 0, 0.1914, 0.25], ["Al", "8f", 0.2052, 0.4381, 0.1549], ["Si", "4e", 0, 0.809, 0.25], ["O", "8f", 0.0997, 0.2836, 0.0001], ["O", "8f", 0.1047, 0.0913, 0.6925], ["O", "8f", 0.1773, 0.4396, 0.4146]], "relaxed_in": "r²SCAN", "starting_structure": "a calculated one from the Alexandria database"}, "values": {"electron_frohlich_coupling": 2.84, "electron_polaron_binding_meV": 159, "electron_polaron_mass_m_e": 0.82, "hole_frohlich_coupling": 6.81, "hole_polaron_binding_meV": null, "hole_polaron_mass_m_e": null, "mean_longitudinal_polar_phonon_meV": 54}, "ground_state": {"method": "r²SCAN", "program": "dft", "energy_above_hull_meV_per_atom": 72, "magnetic_order": "none"}, "notes_on_the_results": {"notes": ["ε∞ is 2.70 and ε₀ is 7.94, and 1/ε∞ − 1/ε₀, as a mean over directions, is 0.242. The longitudinal polar modes that screen most lie between 14 and 137 meV. One mean stands for them only roughly.", "Electrons, at Γ: the conductivity mass is 0.46, and α uses ⟨√m⟩² = 0.46. Summed over the polar modes, α is 2.84, and with a mean phonon of 54 meV the length √(ħ/2mω) is 12.4 Å. The polaron is bound by 159 meV, and its mass is 0.82.", "Holes, at the zone-boundary point k = (1, 0, 0): the conductivity mass is 2.5, and α uses ⟨√m⟩² = 2.7. Summed over the polar modes, α is 6.81, and with a mean phonon of 54 meV the length √(ħ/2mω) is 5.1 Å. The polaron is bound by 427 meV, and its mass is 70. With the band's anisotropy, the coupling is taken to add to the polaron's mass as α = 7.86 would in a round band. By direction and band, the masses run from about 1.4 to 5.6 or more, so one mass stands for them only roughly. The polaron's binding and mass count as no value, since so strongly coupled a carrier may well trap itself and hop, which a large polaron's model doesn't describe.", "The lowest vibration at Γ, at 17 cm⁻¹, is too near zero to tell whether the crystal would distort."]}, "run_times": {"this_property": ["r²SCAN DFPT Γ-point phonons, permittivity and Born charges with their ground state (20 atoms, 36 k-points, further k-points of its own for the field's response): 25 s on 16 vCPUs (Intel Xeon).", "r²SCAN single point with band energies, 2 runs (20 atoms, 36 k-points, bands at 105 k-points): 15 to 20 s each on 16 vCPUs (Intel Xeon).", "Together these used 16 vCPU-minutes."]}}